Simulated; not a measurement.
{"formula": "RbPuO3Cl", "space_group": "P2_1/m", "property": "effective masses", "method": {"name": "r²SCAN without spin–orbit coupling or phonons, as the bare bands' conductivity masses, averaged over each edge's carriers at 300 K", "program": "The DFT code and BoltzTraP2 26.3.1"}, "notes": ["A carrier's mass is the harmonic mean over directions.", "The distance to the next band is the least at one k-point, among the states within 0.1 eV of the edge.", "The moments are held in their order, which a real crystal may have lost at 300 K. Another order, even of nearly the same energy, can halve or double a heavy mass.", "Values are capped at 50 mₑ. A heavier mass is only rough, and the interpolation's noise can make it far too light.", "In reality an actinide's 5f bands are much changed by spin–orbit coupling and by correlation, which are left out, so the figures for any edge that is made of them are only a rough guide.", "The remaining notes are on the crystal's structure and ground state.", "A partly filled 5f shell has several states in r²SCAN, and a calculation can end in one that is up to 0.1 eV per atom above the lowest, with another gap and another ranking of the magnetic orders.", "r²SCAN puts the filled 5f levels of plutonium too high and the empty ones too low, so the real gap may be much wider than r²SCAN's, as it was by 1.5 to 2 eV in our tests of three dioxides.", "With spin–orbit coupling a gap in r²SCAN is usually too narrow, so it needn't be nearer the real one than the gap without.", "r²SCAN can choose the wrong magnetic order, or give one to a crystal that really has none."], "caution": "Some of these results are doubtful; see the notes after them.", "structure": {"cell": {"a": 7.27, "b": 4.14, "c": 8.612, "beta": 104.17}, "sites": [["Rb", "2e", 0.1456, 0.25, 0.2603], ["Pu", "2e", 0.382, 0.25, 0.8307], ["Cl", "2e", 0.77, 0.25, 0.4208], ["O", "2e", 0.1601, 0.25, 0.8864], ["O", "2e", 0.5545, 0.25, 0.0846], ["O", "2e", 0.5967, 0.25, 0.7675]], "relaxed_in": "r²SCAN", "starting_structure": "a guess, made by putting other elements into another crystal's structure, and relaxing or resizing it with learned potentials"}, "values": {"electron_mass_mₑ": 13, "electron_masses_by_direction_mₑ": {"along b": 4.2, "along [101]": "over 50", "at 10° from [10−1]": "over 50"}, "electron_density_of_states_mass_mₑ": 14, "effective_density_of_conduction_states_at_300_K_per_cm3": 1.3e+21, "distance_to_the_next_conduction_band_of_its_spin_eV": 0.03, "hole_mass_mₑ": 32, "hole_masses_by_direction_mₑ": {"along b": 11, "along c": "over 50", "normal to the bc plane": "over 50"}, "hole_density_of_states_mass_mₑ": 15, "effective_density_of_valence_states_at_300_K_per_cm3": 1.5e+21, "distance_to_the_next_valence_band_of_its_spin_eV": 0.14}, "ground_state": {"method": "r²SCAN", "program": "dft", "energy_above_hull_meV_per_atom": 5, "magnetic_order": "antiferromagnetic"}, "notes_on_the_results": {"notes": ["Electrons: 4.21 mₑ along b, 1100 along [101] and 9000 at 10° from [10−1], with a harmonic mean of 12.6. Their density-of-states mass, with all bands and valleys, is 14.0 mₑ. At the edge's own wavevector, the next band of its spin lies 0.13 eV higher. Among the states within 0.1 eV of the edge, that vertical distance falls to about 0.03 eV.", "Holes: 11.4 mₑ along b, 170 along c and 2700 normal to the bc plane, with a harmonic mean of 32.0. Their density-of-states mass, with all bands and valleys, is 15.4 mₑ. At the edge's own wavevector, the next band of its spin lies 0.24 eV lower. Among the states within 0.1 eV of the edge, that vertical distance falls to about 0.14 eV.", "HSE06 puts a band edge in another valley, so the masses may differ from these.", "The gap of these bands, 1.32 eV, is well under HSE06's, 2.81, so their edges may be other states than the real ones, or have other shapes.", "The magnetic cell is twice as large as the crystal's primitive cell. That folds the bands, so the next band can be the same one, brought from another wavevector.", "The remaining notes are on the crystal's structure and ground state.", "The ground state's moments on plutonium are the spins alone, without the orbital moments that spin–orbit coupling brings. The real moments on plutonium, and their order, may be quite different, or they may vanish."], "on_the_method": {"known_error": "We have no test on magnets or on bands as narrow as its electrons' and holes', whose masses depend strongly on the functional, and whose real carriers often hop as small polarons."}}, "run_times": {"this_property": ["r²SCAN single point with band energies, 4 runs (24 atoms, 80 k-points, spin-polarised): from 2.9 min (bands at 61 k-points) to 12 min (bands at 320 k-points) on 16 vCPUs, summing to 26 min.", "BoltzTraP2, band interpolation and Boltzmann transport (24 atoms, 20 bands, 284 irreducible k-points): 6 s on 4 vCPUs (AMD EPYC).", "Together these used 7.0 vCPU-hours."]}}